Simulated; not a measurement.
{"formula": "Ca2CoC", "space_group": "I-42d", "property": "plasma frequency and Fermi velocity", "method": {"name": "r²SCAN", "program": "The DFT code and BoltzTraP2 26.3.1", "known_error": "In our tests on 28 metals, its plasma frequencies missed the measured ones by 13% in the median and were mostly too high, most of all in the magnets Fe and FeSn, at 1.7 and 2.6 times the measured."}, "notes": ["BoltzTraP2 interpolated the bands from 477 irreducible k-points. The sums over the Fermi surface are at 300 K, without spin–orbit coupling, averaged over magnetic domains. The plasma frequency is Drude's, unscreened. All electrons are taken to have one mean free path λ, which isn't calculated. Correlations that make electrons heavier are left out.", "These are the figures of the magnetic order that is given, and can change much with that order.", "The remaining notes are on the crystal's structure and ground state.", "r²SCAN puts the magnetic metals Cr, Fe and Co too low in energy beside many of their compounds, so one that has been made can seem unstable, most of all where that element is among its competing phases.", "r²SCAN can give a metal moments that are too large, or that the real one lacks, and can choose the wrong order."], "caution": "Some of these results are doubtful; see the notes after them.", "structure": {"cell": {"a": 9.94, "c": 3.616}, "sites": [["Ca", "8d", 0.4521, 0.25, 0.125], ["Co", "4a", 0, 0, 0], ["C", "4b", 0, 0, 0.5]], "relaxed_in": "r²SCAN", "starting_structure": "a calculated one from the Alexandria database"}, "values": {"plasma_frequency_eV": 0.52, "rms_fermi_velocity_1e5_m_per_s": 1.56, "resistivity_times_mean_free_path_1e-16_ohm_m2": 300, "lowest_plasma_frequency_eV": 0.47, "highest_plasma_frequency_eV": 0.54, "resistivity_times_mean_free_path_along_best_axis_1e-16_ohm_m2": 276, "resistivity_times_mean_free_path_along_worst_axis_1e-16_ohm_m2": 362}, "ground_state": {"method": "r²SCAN", "program": "dft", "energy_above_hull_meV_per_atom": 84, "magnetic_order": "antiferromagnetic"}, "notes_on_the_results": {"notes": ["The plasma frequency is 0.54 eV in the ab plane and 0.47 along c, with a root mean square of 0.52. On their own k-mesh, these sums have 0.095 states per eV and atom at the Fermi level.", "The resistivity times λ is 276 × 10⁻¹⁶ Ω m² in the ab plane and 362 along c, with a harmonic mean of 300.", "In this method it has few carriers, whose number rests on a slight overlap of the bands, so these figures are only rough.", "The remaining notes are on the crystal's structure and ground state.", "In its magnetic order, a distortion strains the crystal by up to 0.8% and shifts atoms by up to 0.04 Å, which is averaged out in the structure that is given."]}, "run_times": {"this_property": ["r²SCAN single point with band energies, 5 runs (16 atoms, 288 k-points, spin-polarised): from 1.7 min (bands at 72 k-points) to 6.5 min (bands at 477 k-points) on 16 vCPUs (Intel Xeon), summing to 19 min.", "BoltzTraP2, band interpolation and Boltzmann transport, 3 runs (16 atoms, 10 bands): from 3 s (72 irreducible k-points) to 4 s (477 irreducible k-points) on 4 vCPUs (AMD EPYC), summing to 10 s.", "Together these used 5.1 vCPU-hours."]}}